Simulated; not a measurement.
{"film": "amorphous Na₂Si₂O₅", "guest": "Rb", "charge": "+1", "method": "Plane-wave PAW DFT in our DFT code, at Γ, in fixed periodic cells with one added atom of the guest. Many starts were proposed by a learned potential, and r²SCAN found every structure here, with a cutoff of 330 eV, coarse grids and a held total spin. Energies are single points at those structures, with a free spin and the program's search for lower electronic states, in r²SCAN, r²SCAN+rVV10 and PBEsol at 570 eV, and in HSE06 and DD-PBE0 at 510 eV. (The cutoffs are smooth, and the program's warnings quote their upper ends, 10% higher.) Another method may prefer another site, spin or path than r²SCAN's. DD-PBE0 is PBE0 with 1/ε∞ of exact exchange, here 0.44. A full shell with a wide gap was tested for a magnetic state only in r²SCAN. There is no spin–orbit coupling, and no thermal or zero-point term. A cell's highest filled and lowest empty Kohn–Sham levels are given where they lie at the guest, shifted for its images, which can put them outside the gap.", "cells": "The film is modelled by 6 periodic cells, with no surface, which were chosen from 8 for a low energy, a wide gap and few dangling bonds. First the learned potential PET-MAD-S 1.6 quenched them from the melt at a median rate of about 70 K/ps, with springs to keep hot anions from pairing. r²SCAN, in an earlier build of our DFT code, then aged each by keeping whichever of over 100 local disturbances lowered it, and r²SCAN+rVV10 relaxed it to zero stress. This record uses 2 of them.", "check_against_measurements": "This film and charge haven't been checked. In the method's main check, which it missed, singly charged ions' barriers in SiO₂ and As₂Se₃ were about a quarter too low. Six looser comparisons were from 56% too low to 31% too high, and four disputed or doubtful measurements were missed by factors of 2 to 9.", "known_errors": "Cells' barriers scatter by a median 21% of their mean. A missed chain leaves a barrier too high, and a missed site too low. Searched twice as hard from another seed, 11 barriers under 2.8 eV moved by a mean of 7% (37% at worst). Higher ones are usually too high: 11 moved by a mean of 12% (39% at worst), mostly downwards. The RPA, at r²SCAN's structures, differed from 113 full shells' barriers by a mean of 4%, and VASP's r²SCAN from 14 barriers by 1%. In cells four times as large, 9 barriers at charge +1 moved by a mean of 1.4%, and 3 other saddles weren't found again. Real films have rarer and deeper traps, and other defects, than a few small cells do.", "film_alone": {"atoms_in_a_cell": {"Na": 24, "O": 60, "Si": 24}, "density_g_per_cm3": 2.49, "r²SCAN_permittivity_at_Γ_as_a_median_of_three_cells": {"static": 5.92, "optical": 2.27}, "gap_at_Γ_eV": {"r²SCAN": 4.28, "r²SCAN+rVV10": 4.16, "PBEsol": 3.69, "HSE06": 5.36, "DD-PBE0": 8.0}}, "definitions": "A cell's barrier is the highest top on the lowest chain of hops found that takes the guest from its lowest site to a site at least 10 Å away, and counts from the lowest site. The search, in r²SCAN, pulled the guest from the low sites in many directions, ran elastic bands between some of them, converged the saddles that mattered, and relaxed to both sides of each. The other methods were run only at the first site and r²SCAN's one or two highest tops, so they can miss their own highest. It's that atom's own barrier, with no field and no other defect. The charge is the whole cell's, and the barrier has no correction for its images. The film's strain energy is that of its atoms as they stand, with the guest taken away, over the untouched film. Its lasting change compares the last site with the first, each emptied and relaxed. Two of the film's atoms count as bonded up to 0.33 Å over their covalent radii's sum, unless both are Si, Ge, B or P and they share two or more N, O or C neighbours. A bond is listed as broken or made only if their distance also changes by over 0.5 Å, and a metal's contacts with metals, Si or Ge aren't listed.", "this_charge's_mean_energy_over_the_stablest_at_mid-gap_eV": {"r²SCAN": 0.0, "HSE06": 0.0}, "mean_barrier_eV": {"r²SCAN": 1.61, "r²SCAN+rVV10": 1.6, "PBEsol": 1.53, "HSE06": 1.65, "DD-PBE0": 1.61}, "methods_spread_percent_of_r²SCAN's": 7, "methods_agree_on_the_cells'_order": true, "rates": {"about": "log₁₀ of the rate a second of such a move, from each method's mean barrier, with an assumed prefactor of 10¹³ a second, no field, and the film and the charge unchanged. An error of 0.2 eV is 1.5 powers of ten at 400 °C.", "100 °C": {"r²SCAN": -8.7, "r²SCAN+rVV10": -8.6, "PBEsol": -7.7, "HSE06": -9.3, "DD-PBE0": -8.7, "r²SCAN's_slowest_and_fastest_cells": [-12.5, -5.0]}, "400 °C": {"r²SCAN": 0.9, "r²SCAN+rVV10": 1.0, "PBEsol": 1.5, "HSE06": 0.6, "DD-PBE0": 0.9, "r²SCAN's_slowest_and_fastest_cells": [-1.2, 3.0]}}, "by_cell": {"cell 1": {"search": "237 pulls and 5 bands met 121 sites and 23 converged saddles, in 12,182 force calls, of which the last 4,059 gained little or nothing.", "barrier_eV": {"r²SCAN": 1.89, "r²SCAN+rVV10": 1.88, "PBEsol": 1.86, "HSE06": 1.92, "DD-PBE0": 1.9}, "r²SCAN": {"lowest_site": {"film's_bonds_changed": {"broken": {"Na–O": 6}, "made": {"Na–O": 5}}, "neighbours_Å": "O 2.70, O 2.79, O 2.82, O 2.82, O 2.96, O 3.12, O 3.43", "guest's_Bader_charge_e": 0.87, "cell's_moment_μB": 0, "film's_strain_energy_eV": 1.03, "atoms_within_3.6_Å_of_the_guest_xyz": "O -2.14 0.57 -1.54; O 0.49 1.50 2.30; O 2.43 -0.55 -1.33; O 0.57 -2.54 -1.08; O 1.56 2.51 0.11; O -1.57 -0.13 2.69; Si 2.15 -2.08 -1.35; Na -0.52 -0.04 -3.33; O 2.46 -1.28 2.01; Si -0.28 0.63 3.40; Si 1.43 2.72 1.67; Na -2.32 2.65 -0.40"}, "highest_top": {"distance_from_the_lowest_site_Å": 8.7, "film's_bonds_changed_since_then": {"broken": {"Na–O": 21}, "made": {"Na–O": 18}}, "neighbours_Å": "O 2.62, O 2.78, O 2.78, O 2.89, Na 3.11, Na 3.17, Na 3.34, O 3.35, O 3.42", "guest's_Bader_charge_e": 0.86, "cell's_moment_μB": 0, "film's_strain_energy_eV": 2.8, "atoms_within_3.6_Å_of_the_guest_xyz": "O -1.60 -2.06 -0.28; O 0.46 -0.27 -2.73; O 1.91 1.30 1.55; O -1.87 2.05 0.79; Na -1.57 0.19 2.68; Na -1.31 1.72 -2.31; Na 0.36 -2.73 -1.88; O 2.91 0.25 -1.64; Na 2.73 1.94 -0.30; O -2.90 -0.29 -1.70; O -0.08 3.38 -0.53; O 0.92 -0.40 3.33; Si -2.38 -1.93 -1.67; Si 2.17 -0.56 -2.77; Si -0.97 3.33 0.86"}, "hops": [{"top_eV": 1.18, "neighbours_at_the_top_Å": "O 2.69, O 2.77, O 2.78, Na 2.86, O 2.95, O 3.01, O 3.18, Na 3.32", "next_site_eV": 0.52, "neighbours_there_Å": "O 2.66, O 2.78, O 2.95, O 2.99, O 3.06, Na 3.28, O 3.29, Na 3.51", "guest_moves_Å": 3.6, "film's_largest_move_Å": 3.8}, {"top_eV": 1.25, "neighbours_at_the_top_Å": "O 2.58, O 2.67, O 2.83, O 2.88, Na 3.05, Na 3.26, O 3.31, Na 3.32", "next_site_eV": 0.49, "neighbours_there_Å": "O 2.73, O 2.78, O 2.85, O 2.97, O 3.02, O 3.03, O 3.23, Na 3.36", "guest_moves_Å": 4.4, "film's_largest_move_Å": 2.7, "lesser_sites_passed": 2}, {"top_eV": 1.61, "neighbours_at_the_top_Å": "O 2.53, O 2.58, O 2.72, O 2.80, O 2.85, O 2.89, O 3.27, O 3.31", "next_site_eV": 0.81, "neighbours_there_Å": "O 2.67, O 2.74, O 2.75, O 2.92, O 2.92, O 3.03, O 3.23, O 3.26", "guest_moves_Å": 5.8, "film's_largest_move_Å": 3.8, "lesser_sites_passed": 2}, {"top_eV": 1.44, "neighbours_at_the_top_Å": "O 2.54, O 2.64, O 2.76, Na 2.94, O 2.98, O 2.99, O 3.27, O 3.33", "next_site_eV": 1.03, "neighbours_there_Å": "O 2.64, O 2.65, O 2.74, O 2.87, O 3.00, O 3.00, O 3.27, O 3.44", "guest_moves_Å": 3.6, "film's_largest_move_Å": 3.3, "lesser_sites_passed": 1}, {"top_eV": 1.48, "top_is": "the highest point of a pull or a band, as no saddle converged", "neighbours_at_the_top_Å": "O 2.54, O 2.68, O 2.73, Na 2.79, O 2.85, O 2.93, Na 2.98, O 3.03, O 3.34", "next_site_eV": 0.71, "neighbours_there_Å": "O 2.73, O 2.75, O 2.84, O 2.85, O 3.07, O 3.08, O 3.11, Na 3.85", "guest_moves_Å": 0.9, "film's_largest_move_Å": 2.6, "lesser_sites_passed": 1}, {"top_eV": 1.89, "top_is": "the highest point of a pull or a band, as no saddle converged", "neighbours_at_the_top_Å": "O 2.62, O 2.78, O 2.78, O 2.89, Na 3.11, Na 3.17, Na 3.34, O 3.35, O 3.42", "next_site_eV": 0.94, "neighbours_there_Å": "O 2.62, O 2.63, O 2.86, O 2.95, O 3.07, Na 3.45", "guest_moves_Å": 3.1, "film's_largest_move_Å": 3.2, "lesser_sites_passed": 2}], "film's_bonds_changed_at_the_end": {"broken": {"Na–O": 30}, "made": {"Na–O": 26}}, "lasting_change_in_the_film_eV": 0.74}}, "cell 2": {"search": "158 pulls and 3 bands met 42 sites and 10 converged saddles, in 4,514 force calls, of which the last 3,669 gained little or nothing.", "barrier_eV": {"r²SCAN": 1.34, "r²SCAN+rVV10": 1.31, "PBEsol": 1.19, "HSE06": 1.37, "DD-PBE0": 1.31}, "r²SCAN": {"lowest_site": {"film's_bonds_changed": {"broken": {"Na–O": 1}, "made": {"Na–O": 1}}, "neighbours_Å": "O 2.78, O 2.88, O 3.04, O 3.05, Na 3.14, O 3.23, O 3.30", "guest's_Bader_charge_e": 0.88, "cell's_moment_μB": 0, "film's_strain_energy_eV": 0.89, "atoms_within_3.6_Å_of_the_guest_xyz": "O 1.97 0.22 -1.95; O -1.05 1.29 2.36; O -0.85 -2.85 0.60; O -1.23 2.06 -1.88; Na -1.92 0.03 -2.48; O 2.78 -0.06 1.63; O -1.82 -2.09 -1.78; Na 2.41 2.16 -1.10; O -3.02 -0.46 1.75"}, "highest_top": {"distance_from_the_lowest_site_Å": 3.4, "film's_bonds_changed_since_then": {"broken": {"Na–O": 5}, "made": {"Na–O": 7}}, "neighbours_Å": "O 2.56, O 2.59, O 2.68, O 2.88, O 2.98, Na 3.15, Na 3.29", "guest's_Bader_charge_e": 0.86, "cell's_moment_μB": 0, "film's_strain_energy_eV": 1.78, "atoms_within_3.6_Å_of_the_guest_xyz": "O -1.63 -1.64 -1.10; O 0.79 1.24 2.13; O 1.49 1.81 -1.31; O -0.06 -1.28 2.58; O -0.85 2.80 -0.53; Na 0.35 -2.91 -1.14; Si 0.51 0.13 3.20; Na -2.16 1.62 -1.87; Si 0.70 3.17 -0.74; O 3.02 -0.27 -1.58; Na 2.72 1.95 1.23; Si -1.88 -1.52 -2.65"}, "hops": [{"top_eV": 1.34, "neighbours_at_the_top_Å": "O 2.56, O 2.59, O 2.68, O 2.88, O 2.98, Na 3.15, Na 3.29", "next_site_eV": 0.16, "neighbours_there_Å": "O 2.69, O 2.74, O 2.85, O 3.08, O 3.10, Na 3.15, O 3.25, O 3.27", "guest_moves_Å": 7.2, "film's_largest_move_Å": 1.8, "lesser_sites_passed": 2}, {"top_eV": 0.82, "neighbours_at_the_top_Å": "O 2.64, O 2.70, O 2.75, Na 2.82, O 3.24", "next_site_eV": 0.0, "neighbours_there_Å": "O 2.78, O 2.88, O 3.04, O 3.05, Na 3.14, O 3.23, O 3.30", "guest_moves_Å": 3.5, "film's_largest_move_Å": 1.8}], "film's_bonds_changed_at_the_end": "none", "lasting_change_in_the_film_eV": 0.0}}}, "doubts": ["Some of these results are doubtful; see the notes after them."], "notes_on_the_results": {"doubts": ["The highest top in cell 1 is the highest point of a pull or a band, as no saddle converged, so it's rough, and more often too high than too low.", "In cell 1 the guest leaves the film damaged, so a lower way probably exists, which may be a collective one.", "In cell 1 a clearly lower chain goes 9.5 Å, so the barrier depends much on the distance that is asked."]}, "run_times": ["further relaxations at one charge, in r²SCAN at the searches' cutoff, in our DFT code, 2 runs (109 atoms): 48 to 54 s each on one H100.", "a stretch of the search for hops, in r²SCAN at the searches' cutoff, in our DFT code, 2 runs (109 atoms): 433 to 1,071 s each on one H100.", "single points in r²SCAN, with the search for lower states, in our DFT code, 6 runs (108 to 109 atoms): 88 to 341 s each on 8 vCPUs (AMD EPYC 9755).", "single points in r²SCAN, then r²SCAN+rVV10, then PBEsol, with the search for lower states, in our DFT code, 4 runs (109 atoms): 75 to 118 s each on 8 vCPUs (AMD EPYC 9755).", "single points in HSE06, then DD-PBE0, with the search for lower states, in our DFT code, 4 runs (109 atoms): 15 to 23 s each on one H100.", "relaxations of the film with the guest taken out, in r²SCAN at the searches' cutoff, in our DFT code, 2 runs (108 atoms): 367 to 469 s each on 4 vCPUs (AMD EPYC 9755)."]}